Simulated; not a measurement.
{"material": "amorphous SiO₂/largely crystalline HfO₂ with an oxide layer of 75% In and 25% Ta", "family": "dipole layers between amorphous silica and largely crystalline hafnia", "design": {"dopant": "Ta", "codopant": "In", "share": 75}, "added_cations_1e14_per_cm2": {"In": 5.44, "Ta": 1.81}, "method": "Learned potentials made this structure. NEP89 quenched the two films, and PET-MAD relaxed them, and then, with every mass set to 25 u, melted the middle of the stack at 5000 K, held it at 3200 K for 4.5 ps, cooled it to 1400 K in 9 ps and then to 100 K, and relaxed it. r²SCAN at 500 eV (PAW, Γ point, dipole correction) then relaxed it for up to 12 steps, towards 0.12 eV/Å. Atoms tagged 0 stayed where the potentials put them, and those tagged 2 moved as one body. The undoped stacks' and crystalline oxides' values were calculated beforehand in the DFT code, with the same PAW files. A threshold shift is the vacuum step of a blank, which is the same stack with a layer of HfO₂, less this stack's.", "check_against_measurements": "This method missed its check: for six elements, differences between mean shifts were 0.32 V off, where 0.25 was allowed and predicting no change gives 0.44. That supports a large change's direction, and not its size. The other quantities are unchecked. No measured shift was compared for In.", "limits": "There is no silicon channel, gate metal or fixed charge, and the layer was put at the interface by hand. The potentials have no explicit long-range electrostatics. PET-MAD's energies favour large dipoles more than r²SCAN's do, so it probably exaggerates differences between layers. The slab's free faces can set its gap. The melt's height is fixed by an assumed volume for each oxide, which the added thickness mostly repeats.", "note": "This is one small glass. Its step scatters from glass to glass by 0.6 to 1.2 V, depending on the layer, so only the mean of many is a prediction. A state's shares are as the DFT code divides it among the atoms, and another division would give other shares.", "zero_of_the_shifts": "The blank only adds HfO₂ to HfO₂, which should shift nothing, yet its vacuum step lies 0.26 ± 0.05 V from that of the stack with no layer, for an unknown cause. So the zero of these shifts is unsure by about that much, and those from the blank were mostly more negative than the measured ones. This layer's mean shift is negative from the blank and positive from the stack with no layer, so the calculation doesn't show which way it moves a threshold.", "threshold_shift_of_all_cells_V": {"mean": -0.159, "standard_error": 0.066, "cells": 127, "mean_from_the_stack_with_no_layer": 0.106}, "r2SCAN": {"vacuum_step_hafnia_less_silica_eV": -2.592, "slab_gap_eV": 3.244, "highest_filled_state_shares": {"Si": 0.02, "O": 0.96, "Hf": 0.0, "In": 0.02, "Ta": 0.0}, "lowest_empty_state_shares": {"Si": 0.02, "O": 0.5, "Hf": 0.06, "In": 0.24, "Ta": 0.17}, "threshold_shift_V": 0.899, "largest_force_left_eV_per_angstrom": 0.617, "dopants": {"In": {"effective_coordination_number": 4.53, "oxygen_bond_angstrom": 2.108, "share_of_its_oxygens_on_Si": 0.57, "share_of_its_oxygens_on_Hf": 0.48}, "Ta": {"effective_coordination_number": 5.45, "oxygen_bond_angstrom": 1.977, "share_of_its_oxygens_on_Si": 0.0, "share_of_its_oxygens_on_Hf": 0.92}}, "Si_O_Si_bridges": 40, "oxygens_on_one_Si": 16, "O_O_bonds": 0}, "structure_from_the_learned_potentials": {"cell_angstrom": [10.5, 10.5, 29.0], "elements": "Si O O O O O Si O O O O O Si Si O Si O O O Si O O O Si O Si Si Si O O Si Si O Si Si Si O O O Si Si O Si O O Si O O O O O Si O Si O O O O Si O Si O Si O O O O O O O O O O O O O O O Hf Hf O O O O O Hf Hf Hf Hf O O O O O O O Hf O Hf Hf O Hf O Hf Hf O O O O O Hf O O O O O O Hf O O O Hf O O Hf Hf O Hf O O Hf O Hf Hf O Hf O O O O O O Hf Hf O O O O O O O In In Ta Ta O O O In O In O In O O In", "tags": "1101111100111111100001001000011101100010000010000010101010100010111001111112221212212121112122112122222122211121121221121211111222122122111222111111111111111111111111", "positions_angstrom": [[9.411, 1.434, 11.532], [0.292, 5.319, 12.126], [5.498, 1.942, 7.648], [2.316, 9.307, 11.663], [8.367, 2.651, 11.715], [3.556, 7.746, 9.941], [2.486, 6.698, 9.342], [4.048, 3.082, 14.272], [8.62, 5.064, 6.548], [3.021, 6.167, 7.855], [3.596, 1.358, 12.258], [6.699, 6.549, 11.313], [3.755, 8.806, 11.169], [6.846, 2.722, 12.213], [2.496, 6.167, 13.209], [8.753, 8.97, 12.032], [4.651, 8.291, 12.382], [2.45, 4.68, 5.645], [6.457, 4.384, 7.877], [3.416, 8.642, 6.109], [3.221, 0.674, 7.288], [8.09, 6.056, 9.126], [1.993, 8.897, 6.905], [6.089, 3.212, 6.826], [10.181, 10.092, 14.81], [8.752, 9.887, 7.17], [2.376, 6.126, 6.34], [6.188, 8.374, 7.66], [5.011, 3.895, 5.822], [3.889, 1.863, 9.765], [1.893, 5.182, 12.046], [4.549, 1.072, 11.01], [9.232, 0.253, 5.871], [7.421, 7.234, 10.044], [9.763, 8.89, 15.862], [0.744, 7.982, 7.432], [3.233, 3.182, 7.641], [9.786, 8.64, 7.343], [1.09, 7.486, 8.956], [7.53, 5.58, 7.664], [8.826, 3.444, 6.45], [0.48, 1.343, 7.488], [0.002, 1.269, 5.929], [3.533, 9.895, 5.079], [2.328, 5.54, 10.49], [3.462, 3.5, 6.042], [7.404, 2.807, 5.978], [4.726, 8.61, 7.043], [8.807, 0.345, 8.49], [3.287, 2.171, 5.135], [5.928, 5.99, 13.884], [3.953, 1.818, 8.19], [8.568, 0.035, 11.655], [2.821, 0.724, 5.682], [2.277, 3.627, 12.407], [9.991, 2.781, 5.522], [6.007, 1.603, 11.444], [9.069, 2.975, 7.992], [6.774, 5.557, 12.554], [6.768, 6.92, 7.242], [9.789, 1.638, 8.549], [0.836, 6.633, 6.502], [2.945, 2.438, 13.268], [7.237, 9.408, 6.996], [4.602, 10.055, 10.534], [10.183, 1.708, 10.113], [10.479, 1.393, 12.722], [3.229, 7.18, 5.428], [1.272, 0.677, 5.168], [8.589, 8.156, 10.638], [6.218, 4.173, 11.924], [6.376, 8.236, 9.273], [0.9, 1.784, 19.631], [8.212, 5.304, 13.356], [3.646, 1.825, 20.216], [10.051, 5.354, 23.872], [1.994, 5.36, 23.911], [7.562, 3.612, 22.103], [5.364, 2.093, 15.333], [0.846, 0.104, 23.492], [3.015, 10.405, 18.478], [10.088, 3.603, 21.914], [1.995, 8.853, 23.911], [6.634, 4.082, 19.055], [4.795, 5.366, 23.853], [4.711, 10.479, 19.702], [3.426, 8.858, 22.377], [4.923, 3.414, 19.79], [7.916, 5.474, 18.281], [8.874, 8.798, 20.245], [4.797, 1.865, 23.855], [3.646, 8.786, 20.292], [10.088, 7.106, 21.915], [4.837, 7.11, 21.894], [1.102, 6.685, 18.178], [8.846, 2.094, 20.225], [8.679, 5.361, 22.399], [3.673, 3.765, 18.26], [8.678, 1.861, 22.399], [0.846, 7.106, 23.493], [7.564, 7.113, 22.103], [6.087, 0.114, 23.486], [4.796, 8.863, 23.851], [4.914, 7.291, 19.798], [0.847, 3.605, 23.494], [2.308, 0.106, 22.093], [4.836, 3.609, 21.898], [6.885, 2.657, 13.868], [9.764, 3.383, 15.11], [3.922, 5.359, 20.223], [6.088, 3.612, 23.486], [6.165, 8.988, 20.046], [1.091, 1.45, 16.885], [7.236, 5.363, 23.916], [5.636, 9.687, 17.787], [2.31, 3.609, 22.096], [10.051, 8.862, 23.871], [2.004, 8.627, 17.965], [0.907, 8.885, 19.694], [1.997, 1.855, 23.911], [7.69, 5.615, 16.235], [6.088, 7.113, 23.483], [9.018, 5.372, 20.168], [8.959, 7.219, 18.311], [10.305, 7.156, 19.811], [8.014, 3.999, 15.056], [1.27, 3.892, 18.232], [3.427, 1.858, 22.379], [7.238, 1.865, 23.921], [7.56, 0.115, 22.105], [7.709, 2.153, 18.461], [7.235, 8.864, 23.917], [3.426, 5.36, 22.379], [7.606, 8.82, 18.555], [2.307, 7.108, 22.092], [8.678, 8.864, 22.397], [8.436, 0.248, 18.385], [6.46, 6.901, 18.571], [5.986, 1.622, 19.348], [4.835, 0.111, 21.898], [10.055, 1.855, 23.867], [10.086, 0.102, 21.912], [10.346, 3.583, 19.76], [2.38, 1.92, 18.145], [10.307, 8.642, 12.442], [3.502, 7.019, 18.307], [4.157, 1.314, 16.722], [9.061, 3.684, 18.133], [6.982, 2.727, 16.473], [7.901, 8.248, 13.205], [1.178, 5.348, 20.286], [7.248, 7.469, 15.058], [1.151, 10.183, 12.987], [4.576, 9.812, 16.227], [2.375, 5.35, 18.812], [0.256, 9.048, 17.12], [2.878, 9.059, 16.117], [5.442, 0.216, 14.797], [0.202, 1.618, 15.087], [8.152, 8.908, 16.376], [4.16, 7.09, 13.875], [5.238, 8.089, 15.446], [10.15, 0.112, 19.76], [9.788, 7.409, 15.157], [2.055, 1.37, 14.141], [10.01, 6.707, 13.272]]}, "structure_after_r2SCAN": {"cell_angstrom": [10.5, 10.5, 29.0], "elements": "Si O O O O O Si O O O O O Si Si O Si O O O Si O O O Si O Si Si Si O O Si Si O Si Si Si O O O Si Si O Si O O Si O O O O O Si O Si O O O O Si O Si O Si O O O O O O O O O O O O O O O Hf Hf O O O O O Hf Hf Hf Hf O O O O O O O Hf O Hf Hf O Hf O Hf Hf O O O O O Hf O O O O O O Hf O O O Hf O O Hf Hf O Hf O O Hf O Hf Hf O Hf O O O O O O Hf Hf O O O O O O O In In Ta Ta O O O In O In O In O O In", "tags": "1101111100111111100001001000011101100010000010000010101010100010111001111112221212212121112122112122222122211121121221121211111222122122111222111111111111111111111111", "positions_angstrom": [[9.529, 1.496, 11.5], [0.346, 5.308, 12.024], [5.498, 1.942, 7.648], [2.429, 9.731, 11.366], [8.543, 2.761, 11.68], [3.59, 7.896, 9.853], [2.538, 6.786, 9.318], [4.073, 3.26, 14.337], [8.62, 5.064, 6.548], [3.021, 6.167, 7.855], [4.154, 1.654, 12.322], [6.706, 6.737, 11.306], [3.799, 8.95, 11.088], [6.966, 2.829, 11.978], [2.433, 6.192, 13.263], [8.923, 9.003, 11.941], [4.42, 8.359, 12.425], [2.45, 4.68, 5.645], [6.457, 4.384, 7.877], [3.416, 8.642, 6.109], [3.221, 0.674, 7.288], [8.077, 6.07, 9.135], [1.993, 8.897, 6.905], [6.089, 3.212, 6.826], [10.321, 10.151, 14.642], [8.752, 9.887, 7.17], [2.376, 6.126, 6.34], [6.188, 8.374, 7.66], [5.011, 3.895, 5.822], [3.901, 1.813, 9.77], [1.958, 5.232, 12.01], [4.787, 1.151, 10.936], [9.232, 0.253, 5.871], [7.466, 7.312, 10.005], [9.924, 8.922, 15.663], [0.744, 7.982, 7.432], [3.233, 3.182, 7.641], [9.786, 8.64, 7.343], [1.104, 7.508, 8.961], [7.53, 5.58, 7.664], [8.826, 3.444, 6.45], [0.48, 1.343, 7.488], [0.002, 1.269, 5.929], [3.533, 9.895, 5.079], [2.46, 5.67, 10.511], [3.462, 3.5, 6.042], [7.404, 2.807, 5.978], [4.726, 8.61, 7.043], [8.807, 0.345, 8.49], [3.287, 2.171, 5.135], [5.888, 6.079, 13.769], [3.953, 1.818, 8.19], [8.703, 0.089, 11.684], [2.821, 0.724, 5.682], [2.424, 3.689, 12.308], [9.991, 2.781, 5.522], [6.289, 1.738, 11.034], [9.069, 2.975, 7.992], [6.772, 5.654, 12.462], [6.768, 6.92, 7.242], [9.789, 1.638, 8.549], [0.836, 6.633, 6.502], [3.148, 2.562, 13.193], [7.237, 9.408, 6.996], [4.85, 10.097, 10.628], [10.274, 1.71, 10.078], [10.625, 1.472, 12.66], [3.229, 7.18, 5.428], [1.272, 0.677, 5.168], [8.668, 8.224, 10.553], [6.315, 4.278, 11.735], [6.403, 8.292, 9.262], [1.042, 1.751, 19.35], [8.216, 5.369, 13.242], [3.763, 1.789, 19.9], [10.204, 5.348, 23.603], [2.147, 5.353, 23.642], [7.715, 3.605, 21.834], [5.46, 2.122, 15.118], [0.999, 0.098, 23.222], [3.29, 10.266, 18.018], [10.241, 3.597, 21.645], [2.148, 8.847, 23.642], [6.755, 4.086, 18.817], [4.948, 5.359, 23.584], [4.911, 10.466, 19.424], [3.579, 8.852, 22.107], [5.062, 3.402, 19.534], [8.033, 5.476, 18.037], [9.046, 8.796, 19.975], [4.95, 1.859, 23.585], [3.81, 8.811, 20.031], [10.241, 7.099, 21.646], [4.99, 7.104, 21.625], [1.209, 6.656, 17.887], [9.0, 2.095, 19.965], [8.832, 5.355, 22.13], [3.817, 3.812, 18.016], [8.831, 1.855, 22.129], [0.999, 7.1, 23.224], [7.717, 7.107, 21.834], [6.24, 0.107, 23.217], [4.948, 8.856, 23.581], [5.042, 7.298, 19.536], [1.0, 3.599, 23.224], [2.461, 0.099, 21.824], [4.988, 3.602, 21.629], [6.908, 2.697, 13.641], [9.853, 3.425, 14.951], [4.049, 5.364, 19.97], [6.241, 3.606, 23.217], [6.327, 8.979, 19.803], [1.29, 1.444, 16.615], [7.388, 5.357, 23.647], [5.832, 9.738, 17.558], [2.463, 3.602, 21.827], [10.204, 8.855, 23.601], [2.07, 8.57, 17.646], [1.11, 8.84, 19.45], [2.15, 1.848, 23.642], [7.777, 5.62, 16.022], [6.241, 7.107, 23.214], [9.168, 5.363, 19.914], [9.091, 7.205, 18.063], [10.449, 7.14, 19.549], [8.104, 4.002, 14.849], [1.414, 3.868, 17.992], [3.58, 1.852, 22.11], [7.391, 1.858, 23.652], [7.713, 0.108, 21.835], [7.835, 2.149, 18.214], [7.388, 8.858, 23.648], [3.579, 5.354, 22.109], [7.758, 8.821, 18.288], [2.46, 7.102, 21.822], [8.831, 8.858, 22.128], [8.558, 0.255, 18.129], [6.59, 6.91, 18.329], [6.167, 1.634, 19.214], [4.988, 0.105, 21.628], [10.208, 1.849, 23.598], [10.239, 0.095, 21.643], [10.472, 3.562, 19.493], [2.543, 1.975, 17.879], [10.491, 8.644, 12.275], [3.624, 7.008, 18.054], [4.315, 1.455, 16.629], [9.187, 3.682, 17.892], [7.089, 2.708, 16.26], [8.166, 8.243, 13.174], [1.326, 5.356, 20.034], [7.208, 7.506, 14.901], [1.276, 10.203, 12.862], [4.538, 9.901, 16.158], [2.518, 5.35, 18.566], [0.291, 9.194, 17.014], [2.918, 8.944, 15.767], [5.438, 0.215, 14.713], [0.384, 1.71, 14.841], [8.299, 8.87, 16.119], [4.068, 7.175, 13.961], [5.286, 8.142, 15.433], [10.325, 0.068, 19.462], [10.26, 7.443, 15.079], [2.271, 1.395, 13.934], [10.148, 6.729, 13.2]]}, "run_times": ["melt and quench of 2 cells with the learned potential PET-MAD, 64 runs (166 atoms): 2,047 to 6,101 s each on 4 vCPUs (AMD EPYC, Intel Xeon).", "r²SCAN relaxation, 128 runs (166 atoms): 127 to 1,337 s each on 16 vCPUs (AMD EPYC, Intel Xeon).", "HSE06 single point, 4 runs (166 atoms): 655 to 1,292 s each on 16 vCPUs (AMD EPYC, Intel Xeon)."]}